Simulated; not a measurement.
{"formula": "LaNi5", "space_group": "P6/mmm", "property": "the thermal expansion, the Grüneisen parameter, and the volume and bulk modulus when warm", "method": {"name": "quasi-harmonic phonons, starting from the crystal as relaxed in r²SCAN", "program": "The DFT code; the learned potential PET-OMat", "settings": {"functional": "r2SCAN", "axes": false}, "run_in": "r²SCAN", "by_quantity": ["bulk modulus: r²SCAN, Reuss's bound at 300 K", "Grüneisen parameter: r²SCAN, quasi-harmonic to first order, at 300 K", "heat capacity: r²SCAN, quasi-harmonic to first order, at constant pressure, with the electrons' part, if any, at 300 K", "linear thermal expansion: r²SCAN, quasi-harmonic to first order, at 300 K; a mean over directions", "mean linear thermal expansion: r²SCAN, quasi-harmonic to first order; a mean over directions"], "in_general": "Phonons at a few wavevectors are calculated with the crystal pulled and pushed, after relaxing it in the chosen functional. Grüneisen's relation gives the expansion, at the volume of 0 K. Further anharmonicity and magnetic disorder are left out. For 50 simple crystals at 300 K, PBEsol and r²SCAN were typically 5–10% off measurement, and one time in ten a quarter off (Adachi, 2009; Corruccini and Gniewek, 1961; others). The DFT code gives the forces and stresses. Our own scripts take the compliance and the phonons by finite differences, and sum over the modes. Learned potentials, on structures that they relaxed, usually guide the choice of wavevectors and swelling.", "caveats": ["Learned potentials only chose its wavevectors and screened its stability.", "Here the full approximation takes each frequency as a straight line in the strain. In our test on seven cubic crystals, a fifth to a third of its rise over the first-order value came from that simplification.", "This first-order formula was chosen here over the full quasi-harmonic one because it matched measured expansions better, and this crystal may have been among those compared."]}, "notes": ["Thermal expansion, quasi-harmonic to first order, in the DFT code with r²SCAN. The phonons are frozen waves at 2 special wavevectors, in supercells of up to 24 atoms, with the crystal pulled and pushed by up to 0.8%. The wavevectors were chosen by the learned potential PET-OMat, which gives 11.8 × 10⁻⁶/K for the mean coefficient, on a structure that the potential relaxed and DFT didn't. In our tests such a set typically missed a denser one's mean coefficient by 1%, and one time in ten by 4%."], "caution": "Some of these results are doubtful; see the notes after them.", "structure": {"cell": {"a": 4.96, "c": 3.938}, "sites": [["La", "1a", 0, 0, 0], ["Ni", "2c", "1/3", "2/3", 0], ["Ni", "3g", 0.5, 0, 0.5]], "relaxed_in": "r²SCAN", "starting_structure": "a measured one from the Crystallography Open Database"}, "values": {"mean_linear_thermal_expansion_at_300_K_by_r²SCAN_in_10⁻⁶/K": 11.1, "mean_linear_thermal_expansion_from_300_to_1000_K_by_r²SCAN_in_10⁻⁶/K": 11.8, "mean_Grüneisen_parameter_at_300_K_by_r²SCAN": 1.67, "thermal_pressure_coefficient_at_300_K_by_r²SCAN_in_MPa/K": 4.75, "Reuss_bulk_modulus_at_300_K_by_r²SCAN_in_GPa": "139.0 (and 145.3 at 0 K without vibrations)", "heat_capacity_at_constant_pressure_at_300_K_by_r²SCAN_in_J/(K·mol_of_atoms)": 24.4, "volume_at_300_K_with_vibrations_by_r²SCAN_in_Å³_per_atom": "14.14 (and 13.99 without them)", "mean_linear_thermal_expansion_at_300_K_in_the_full_quasi-harmonic_approximation_by_r²SCAN_in_10⁻⁶/K": 11.7, "share_of_the_positive_part_of_the_expansion_at_300_K_that_modes_with_a_negative_Grüneisen_parameter_cancel_by_r²SCAN_in_%": 0}, "notes_on_the_results": {"notes": ["At 300 K the mean linear coefficient is 11.1 × 10⁻⁶/K. The mean coefficient is 7.1 at 100 K, 10.2 at 200 K, 11.5 at 400 K, 11.7 at 500 K, 11.9 at 700 K, 12.2 at 1000 K and 12.4 at 1300 K, and averages 11.8 from 300 to 1000 K. The modes and the stiffness are kept as at 0 K, so a real crystal's coefficient usually rises further when hot.", "At 300 K the coefficient is the mean Grüneisen parameter, 1.67, times the heat capacity, 2.84 J/(K cm³), over three times the bulk modulus, 142.8 GPa by Reuss's bound, all at the volume that zero-point motion gives at 0 K. The first two multiply to the thermal pressure coefficient, by which the pressure rises at fixed volume: 4.75 MPa/K. The full quasi-harmonic approximation, which lets the crystal soften as it swells, gives 11.7 × 10⁻⁶/K, which is no surer. Here the full approximation takes each frequency as a straight line in the strain. In our test on seven cubic crystals, a fifth to a third of its rise over the first-order value came from that simplification.", "The lowest third of the modes, at 96 cm⁻¹ on average and with 61% of their kinetic energy on Ni, have a Grüneisen parameter of 1.42, and add 3.2 × 10⁻⁶/K to the mean coefficient. For the middle third (161 cm⁻¹, 90% on Ni) those are 1.51 and 3.3, and for the highest (239 cm⁻¹, 99% on Ni) 2.16 and 4.4. In our test, a finer set of wavevectors typically moved such a parameter by under 0.1, but by up to 0.4, and a frequency by up to 6%. The electrons add 0.2 × 10⁻⁶/K to the mean coefficient. Modes with a negative Grüneisen parameter cancel under 1% of what the rest adds.", "Zero-point motion changes the static crystal's volume by +0.44%, and warming to 300 K by a further +0.68%, which makes 14.14 Å³ per atom. That takes the bulk modulus from the static crystal's 145.3 GPa to 139.0. The heat capacity at 300 K is 24.0 J/(K·mol of atoms) at constant volume, and 24.4 at constant pressure. Of each, 0.5 is the electrons'.", "The calculated modes' frequencies follow, in cm⁻¹ at the volume of 0 K, with each one's Grüneisen parameter under an even pressure in brackets. At q = (0, 0, 1/4), which stands for 25.0% of the zone: 2 × 55 (1.41), 89 (1.09), 2 × 114 (1.71), 2 × 128 (1.74), 134 (1.68), 142 (−0.22), 2 × 168 (1.35), 198 (2.12), 2 × 218 (2.25), 2 × 223 (1.96), 268 (2.14), 294 (2.47). At q = (1/2, 0, 1/4), which stands for 75.0% of the zone: 68 (2.32), 82 (0.76), 102 (1.45), 109 (1.37), 111 (0.76), 115 (1.65), 136 (1.36), 151 (0.84), 156 (1.68), 159 (1.81), 184 (1.80), 190 (1.95), 207 (2.02), 222 (2.22), 225 (2.02), 231 (2.17), 268 (2.17), 277 (2.35). Here q is in the reciprocal axes of the conventional cell.", "In DFT the crystal is stable at the wavevectors that were calculated, near the volume that zero-point motion gives it, and hasn't been tested elsewhere. The electrons are smeared by 0.25 eV, which can hide an instability that comes from states near the Fermi level. The crystal is stable throughout the zone in the learned potential PET-OMat, on a structure that the potential relaxed and DFT didn't. Left out are defects, melting and other changes of phase, and any anharmonicity beyond the modes' shift with strain. The spins keep their order at 0 K, so what its loss does to the volume, which makes Invar and other magnets shrink, is left out too. In our test the first-order coefficient in plain r²SCAN was 15% too low for Ti, and 11% for Cu."], "on_the_method": {"caveats": ["The crystal is stable throughout the zone in the learned potential PET-OMat, on a structure that the potential relaxed and DFT didn't. Left out are defects, melting and other changes of phase, and any anharmonicity beyond the modes' shift with strain. The spins keep their order at 0 K, so what its loss does to the volume, which makes Invar and other magnets shrink, is left out too. In our test the first-order coefficient in plain r²SCAN was 15% too low for Ti, and 11% for Cu.", "The wavevectors were chosen by the learned potential PET-OMat, which gives 11.8 × 10⁻⁶/K for the mean coefficient, on a structure that the potential relaxed and DFT didn't. In our tests such a set typically missed a denser one's mean coefficient by 1%, and one time in ten by 4%.", "For the middle third (161 cm⁻¹, 90% on Ni) those are 1.51 and 3.3, and for the highest (239 cm⁻¹, 99% on Ni) 2.16 and 4.4. In our test, a finer set of wavevectors typically moved such a parameter by under 0.1, but by up to 0.4, and a frequency by up to 6%."]}}, "run_times": {"this_calculation": ["The learned potential PET-OMat, relaxation, and quasi-harmonic phonons in supercells (6-atom unit cell): 24 s on 4 vCPUs (Intel Xeon).", "r²SCAN single point, 8 runs (6 atoms, 1,300 k-points, spin-polarised): 19 to 26 s each on 4 vCPUs (AMD EPYC), summing to 3.1 min.", "r²SCAN single point, 10 runs (24 atoms, spin-polarised): from 77 s to 3.9 min (both of those: 96 k-points) on 16 vCPUs, summing to 19 min.", "Together these used 5.2 vCPU-hours."]}}